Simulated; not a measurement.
{"step": "Ni(CH2CCH2)(Cp)* → Ni(Cp)* + CH2CCH2*", "abbreviations": {"Cp": "cyclopentadienyl, C5H5"}, "face": "NiSi₂(111)", "about": "Part of a network of reactions for the thermal atomic layer deposition of NiSi2 on itself. The slab was cut from the crystal at rev-vdW-DF2's lattice (a = 5.437 Å), and is 10.9 Å thick, with its lowest 50% of atoms held and Si outermost. In rev-vdW-DF2 it had the lowest surface energy of 18 endings of 9 low-index faces that aren't polar, each in its smallest cell, at chemical potentials midway between those of the film's equilibria with its two neighbouring solids. In rev-vdW-DF2's tests of this slab with Cl, CO and an adatom, a finer k-mesh than the energies' moved an energy of adsorption by up to 0.02 eV (2.5%), a wider cell (where the site was the same) by 0.009 eV (1.1%), and more held layers by 0.01 eV (1.2%), where the percentages are of those energies' mean size.", "method": "Plane-wave PAW DFT in our DFT code. rev-vdW-DF2 made the structures and vibrations, from starts that learned potentials proposed, and r²SCAN+rVV10, optB88-vdW and RPBE are single points on those structures. optB88-vdW is close kin to rev-vdW-DF2, so their agreement shows little, and RPBE has no dispersion, so it binds large fragments too weakly. A star marks what is adsorbed. Each fragment is alone in its cell on a clean face, where a film that grows is crowded and rough. Energies are electronic, with no zero-point energy unless they say so. The slab is Ni36Si72, with its lowest 54 atoms held, in a cell of 1.15 nm² by 27.5 Å, with a dipole correction. Its k-mesh is 2×2 shifted for structures and 3×3 shifted for energies, which are extrapolated from a Gaussian smearing of 0.2 eV. Each energy had a search for lower electronic states. rev-vdW-DF2's also tested for a magnet, and the other methods have spin only where it found one. Wavenumbers are with the slab held still, so by the reduced mass the stretch of a bond to one of its atoms is too low, by up to about half where that atom is much the lighter. Reactants and products are each at their lowest found, and apart, from runs that aren't among those timed here. Atoms count as bonded within 1.22 times the sum of their covalent radii plus 0.1 Å, and hollows of different stacking aren't told apart.", "search": "The learned potential PET-MAD began 32 scans, and refined the lowest, which it also tried at 24 other places. Another learned potential climbed from 32 copies of the lowest tops. A second search began from a low pose of Ni(CH2CCH2)(Cp)* that DFT had relaxed, and DFT also tried pulling that apart. DFT tried 5 of the lowest paths, and a lower one may exist. Moves between sites and conformers are taken to be faster than the step. One calculator jumped between all these structures, which is the likely cause of any warning on its trajectory's energy.", "known_errors": ["Against 15 barriers of small molecules on Ru, Rh, Ir and NiAl, derived from measurements (three are those of functionals that match molecular beams, one of them RPBE), the mean absolute error was 0.41 eV (46% of the mean size) in rev-vdW-DF2, 0.50 (55%) in r²SCAN+rVV10, 0.35 (39%) in optB88-vdW and 0.16 (18%) in RPBE. On average rev-vdW-DF2 put the 7 from the gas 0.56 eV (77%) too low, the 5 splittings on the surface 0.29 eV (31%) too low and the 3 recombinations 0.28 eV (22%) too high. In rev-vdW-DF2, 29 differences between them of over 0.2 eV (0.87 on average) were 58% off, and 86% had the right sign. So rev-vdW-DF2 missed our pass mark (0.2 eV and 25%, with differences under 50% off and 85% right in sign). RPBE met it. Trends between faces are barely tested. No measured case had a halogen, a precursor or a large ligand, or was on Mo or a silicide.", "In all 26 whole reactions that were checked against tabulated enthalpies (of metal halides, carbonyls and RuO₄), all four methods put the way from the gaseous precursor to the film too far uphill, by a mean 1.6 to 1.9 eV a molecule (47% to 57% of the mean size). Their spread doesn't show this error, and how it's shared among the steps is unknown.", "A random 162 steps were searched again on PET-MAD alone, about three times as hard and from another seed. In rev-vdW-DF2 its top was over 0.1 eV lower (about 14% of a typical barrier) in 24, and that much higher in 11. Only 10 of the lower ones were converged saddles that lead to the products, and those were at most 0.5 eV lower.", "As a test of the program alone, VASP made r²SCAN+rVV10 single points on the same structures for 1099 steps of smaller fragments without spin. Its barriers differed from our DFT code's by a mean 0.004 eV (0.6% of their mean size), and by at most 0.03."], "outcome": "The top is a saddle that was converged on DFT's forces, with a negative curvature along its mode. DFT relaxations from its two sides gave the structures before and after it. Those could stop at 0.05 eV/Å, so either may be a shelf and no true minimum.", "top_above_the_reactants_eV": {"rev-vdW-DF2": 0.58, "r²SCAN+rVV10": 0.61, "optB88-vdW": 0.6, "RPBE": 0.66, "range": "0.08 eV, 13% of their mean size (0.03 eV without RPBE)"}, "reaction_energy_eV": {"rev-vdW-DF2": -0.63, "r²SCAN+rVV10": -0.72, "optB88-vdW": -0.51, "RPBE": -0.64, "range": "0.21 eV, 34% of their mean size (0.21 eV without RPBE)", "signs": "agree"}, "rates": {"about": "By transition-state theory, at kT/h over the highest in free energy of the top and the two sides, with no tunnelling, diffusion or count of equivalent paths. Where two fragments meet, a constant is per site, and is to be multiplied by both coverages. The adsorbate's atoms vibrate harmonically on a rigid slab, with imaginary modes and those under 50 cm⁻¹ raised to that, which understates the entropy of what is loosely bound.", "°C": [200, 300, 400], "forward": {"rev-vdW-DF2_zero_point_change_to_the_top_eV": -0.07, "rev-vdW-DF2_prefactor_over_the_top_at_300_°C_per_s": "1.3e+13", "log10_rate_constant_per_s": {"rev-vdW-DF2": [7.7, 8.7, 9.4], "r²SCAN+rVV10": [7.4, 8.4, 9.2], "optB88-vdW": [7.5, 8.5, 9.2], "RPBE": [6.8, 8.0, 8.8], "range": [0.9, 0.7, 0.6], "range_without_RPBE": [0.3, 0.3, 0.2]}}, "backward": {"rev-vdW-DF2_zero_point_change_to_the_top_eV": -0.07, "rev-vdW-DF2_prefactor_over_the_top_at_300_°C_per_s": "1.9e+13", "log10_rate_constant_per_s": {"rev-vdW-DF2": [1.0, 3.2, 4.8], "r²SCAN+rVV10": [-0.3, 2.1, 3.9], "optB88-vdW": [2.0, 4.1, 5.5], "RPBE": [0.1, 2.5, 4.1], "range": [2.3, 2.0, 1.6], "range_without_RPBE": [2.3, 2.0, 1.6]}}}, "in_rev-vdW-DF2": {"apart": {"Ni(CH2CCH2)(Cp)*": "Ni to 1 Ni and 2 Si; C to 1 Si (×2)", "Ni(Cp)*": "Ni to 3 Ni and 4 Si; C to 1 Si", "CH2CCH2*": "C to 1 Si (×2); C to 1 Ni and 1 Si"}, "along_the_path": {"before": {"eV_against_the_top_on_the_structures_mesh": -0.16, "parting_Ni1–C6_Å": 2.22, "bonded": "Ni to 1 Ni and 2 Si; C to 1 Si (×3); C to 1 Ni and 1 Si"}, "top": {"eV_against_the_top_on_the_structures_mesh": 0.0, "parting_Ni1–C6_Å": 2.22, "bonded": "Ni to 1 Ni and 2 Si; C to 1 Si (×3)"}, "after": {"eV_against_the_top_on_the_structures_mesh": -0.21, "parting_Ni1–C6_Å": 3.69, "bonded": "Ni to 1 Ni and 3 Si; C to 1 Si (×3)"}}, "at_the_top": {"bonds_to_the_slab_Å": {"Ni1–Si(s)": [2.35, 2.39], "Ni1–Ni(s)": [2.48], "C2–Si(s)": [1.98], "C5–Si(s)": [1.9], "C15–Si(s)": [1.98]}, "own_bonds_Å": {"C2–C5": 1.53, "Ni1–C6": 2.22, "C5–C6": 1.41, "Ni1–C9": 2.03, "Ni1–C11": 2.29, "C9–C11": 1.45, "C11–C13": 1.38, "C13–C15": 1.48, "Ni1–C17": 2.27, "C9–C17": 1.4, "C15–C17": 1.5}, "bader_charge_e": -1.75, "bader_charges_e": {"Ni1": 0.17, "C2": -0.57, "C5": -0.7, "C6": -0.15, "C9": -0.11, "C11": -0.08, "C13": -0.05, "C15": -0.52, "C17": -0.1}, "work_function_eV": {"clean": 4.74, "with_it": 3.86}, "d_band_centre_of_the_bonded_atoms_when_clean_eV": -2.67, "largest_move_of_a_slab_atom_Å": 0.24, "wavenumbers_cm-1": "12i 85 88 101 125 136 156 168 203 220 242 303 330 379 433 555 563 578 607 646 735 769 777 786 799 874 887 891 898 937 969 1016 1048 1050 1074 1081 1147 1179 1240 1254 1352 1355 1382 1409 1457 2889 2892 2949 2957 3043 3102 3109 3117 3129", "structure_Å": "Ni1 0.00 0.00 1.49; C2 2.50 -3.53 1.67; H3 2.45 -4.55 2.10; H4 3.00 -2.88 2.41; C5 1.09 -3.02 1.39; C6 0.54 -2.02 2.22; H7 -0.55 -2.04 2.36; H8 1.13 -1.74 3.10; C9 -0.53 0.79 3.29; H10 -1.03 0.05 3.92; C11 0.89 1.10 3.29; H12 1.66 0.55 3.83; C13 1.10 2.25 2.55; H14 2.07 2.73 2.39; C15 -0.18 2.75 1.99; H16 -0.43 3.78 2.31; C17 -1.16 1.71 2.43; H18 -2.23 1.79 2.27; Ni(s) -0.11 0.74 -0.87; Si(s) -1.89 -0.44 0.09; Si(s) 1.76 -0.34 -0.03; Si(s) 3.61 -3.74 0.04; Si(s) -0.03 -3.74 0.03; Si(s) -0.11 2.91 0.02"}}, "run_times": ["a search for a fragment's poses with the learned potential PET-MAD (126 atoms): 1,299 s on 16 vCPUs (AMD EPYC).", "a search for a step's saddles with the learned potential PET-MAD, 2 runs (126 atoms): 1,062 to 1,251 s each on 16 vCPUs (AMD EPYC).", "rev-vdW-DF2 search for a saddle and its ends in our DFT code, with the learned potential PET-MAD choosing the steps, 3 runs (126 atoms): 876 to 2,032 s each on 16 vCPUs (AMD EPYC).", "rev-vdW-DF2 relaxation of a slab in our DFT code (108 atoms): 33 s on 16 vCPUs (AMD EPYC).", "rev-vdW-DF2 single point on a slab in our DFT code, with a search for lower electronic states, 3 runs (108 to 126 atoms): 26 to 356 s each on 16 vCPUs (AMD EPYC).", "r²SCAN+rVV10 single point on a slab in our DFT code, with a search for lower electronic states, 2 runs (108 to 126 atoms): 128 to 305 s each on 16 vCPUs (AMD EPYC).", "optB88-vdW single point on a slab in our DFT code, with a search for lower electronic states, 2 runs (108 to 126 atoms): 47 to 60 s each on 16 vCPUs (AMD EPYC).", "RPBE single point on a slab in our DFT code, with a search for lower electronic states, 2 runs (108 to 126 atoms): 45 to 47 s each on 16 vCPUs (AMD EPYC).", "searches for saddles and their ends with a learned potential, and not DFT (126 atoms): 33 s on one shared H100.", "rev-vdW-DF2 force constants of an adsorbate by finite differences in our DFT code, 3 runs (126 atoms): 589 to 991 s each on 16 vCPUs (AMD EPYC, Intel Xeon)."]}